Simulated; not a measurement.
{"formula": "MgF2", "space_group": "P4_2/mnm", "property": "the gap and the moments in a hybrid functional", "method": {"name": "a hybrid functional, starting from the crystal as relaxed in r²SCAN", "program": "dft", "settings": {"hybrid": "PBE0"}, "run_in": "PBE0", "as_run": ["The DFT code calculated the crystal as relaxed in r²SCAN, with no atom moved, in PBE0, which has 25% exact exchange at every range, with the rest of exchange and correlation from PBE."], "in_general": "Bands and any moments are made self-consistent in the hybrid from the ground state's magnetic order, with atoms held and without spin–orbit coupling. The less a crystal screens, the more exact exchange it needs. In our tests against 125 nonmagnetic solids' measured gaps, HSE06 was mostly nearer where PBE0 gave under 5 eV, which averaged 0.5 too wide. PBE0 was nearer above. Beyond 6.5 eV both fell short. The DFT code gives the levels and the moments, and our own scripts find the band edges among them."}, "notes": ["The DFT code calculated the crystal as relaxed in r²SCAN, with no atom moved, in PBE0, which has 25% exact exchange at every range, with the rest of exchange and correlation from PBE."], "values": {"band_gap_by_PBE0_in_eV": 10.24}, "structure": {"cell": {"a": 4.622, "c": 3.047}, "sites": [["Mg", "2a", 0, 0, 0], ["F", "4f", 0.3029, 0.3029, 0]], "relaxed_in": "r²SCAN", "starting_structure": "a measured one from the Crystallography Open Database"}, "notes_on_the_results": {"notes": ["Band gap (PBE0): 10.24 eV, direct, at Γ. r²SCAN's own gap is 8.07 eV, and direct."]}, "run_times": {"this_calculation": ["PBE0 single point with band energies (6 atoms, 108 k-points, bands at 3 k-points): 7 s on 16 vCPUs (AMD EPYC)."]}}